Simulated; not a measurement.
{"formula": "Ta12Sn3Bi", "space_group": "Pmmm", "property": "relaxed structure and formation energy", "method": {"name": "r²SCAN", "program": "dft", "known_error": "On alloys and other crystals with few anions or none in our tests, it missed measured formation enthalpies by 0.05 eV per atom and volumes by 1.5% on average. Its competing phases and elements may have used any of our builds. Put on one zero, their energies agreed within 0.13 meV per atom in nine of ten, but about one magnetic run in fifty ended in another state."}, "notes": ["A learned potential took the relaxation's first steps, and DFT finished it. No distortion of lower symmetry was looked for, except any that an order of spins or orbitals brings, so the crystal may be unstable against one.", "The values with spin–orbit coupling rest on a further run, with no atom moved. All the others leave it out.", "The hull is built from a list of measured and predicted phases of these elements, in the same method. Most of those were relaxed by a learned potential and then loosely by DFT, which in a few left the potential's cell as it was.", "In our tests the cohesive energies of 22 transition metals missed by 0.4 eV per atom on average, and a compound carries its elements' errors in proportion.", "Without spin–orbit coupling, which lowers free atoms of Tl, Pb, Bi and Po, the cohesive energy is too high.", "The states at the Fermi level are averaged over about 0.1 eV.", "A label such as Ta1 counts that element's sites, in the structure's order.", "The formation energy is relative to bcc Ta, grey Sn and rhombohedral Bi.", "Our list of phases has no other structure of this formula, so none was compared.", "r²SCAN puts grey tin, the reference for Sn, about 0.1 eV per atom too far below white tin, the metal (against the real difference in Mehl et al., arXiv:2010.07168). So a metal's formation energy can be about 0.1 eV too high for each Sn atom, as our fit to measured intermetallics also finds, with a wide scatter. That changes its energy above the hull only where elemental Sn is a competing phase."], "values": {"formation_energy_eV_per_atom": -0.019, "energy_above_hull_meV_per_atom": 66, "cohesive_energy_eV_per_atom": 6.74, "band_gap_eV": 0.0, "states_at_fermi_level_per_eV_per_atom": 0.97, "unenhanced_sommerfeld_coefficient_mJ_per_K2_per_mol_of_atoms": 2.28, "density_g_per_cm3": 15.2, "volume_Å3_per_atom": 18.68, "magnetic_order": "none", "formation_energy_with_spin_orbit_eV_per_atom": -0.018, "band_gap_with_spin_orbit_eV": 0.0, "states_at_fermi_level_with_spin_orbit_per_eV_per_atom": 1.01, "dimensions_of_bonding": 3, "is_polar": false, "nearest_neighbours_Å": {"Ta–Ta": 2.63, "Ta–Sn": 2.94, "Ta–Bi": 2.97}, "neighbours": {"Ta1 and Ta3": "10 Ta (2 at 2.64 to 2.67 and 8 at 3.22 to 3.25 Å) and 4 Sn at 2.96 to 2.97 Å", "Ta2 and Ta4": "10 Ta (2 at 2.63 to 2.68 and 8 at 3.25 to 3.27 Å), 2 Sn at 2.96 Å and 2 Bi at 2.97 Å", "Ta5": "10 Ta (2 at 2.64 to 2.67 and 8 at 3.22 to 3.27 Å), 3 Sn (1 at 2.94 and 2 at 2.96 Å) and 1 Bi at 2.99 Å", "Sn1 and Sn2": "12 Ta at 2.94 to 2.97 Å [icosahedron]", "Bi": "12 Ta (8 at 2.97 and 4 at 2.99 Å) [icosahedron]"}, "lowest_mixture_of_other_formulas": [{"formula": "Ta13Sn3", "space_group": "Pmmm", "share_of_atoms": 0.923, "formation_energy_eV_per_atom": -0.091, "structure_is_from": "our own calculations"}, {"formula": "Bi", "share_of_atoms": 0.062}, {"formula": "Sn", "share_of_atoms": 0.014}], "energy_above_that_mixture_meV_per_atom": 66}, "structure": {"cell": {"a": 5.309, "b": 5.308, "c": 10.606}, "sites": [["Ta", "2m", 0, 0.2511, 0], ["Ta", "2n", 0, 0.2476, 0.5], ["Ta", "2s", 0.5, 0, 0.1248], ["Ta", "2s", 0.5, 0, 0.3735], ["Ta", "4x", 0.2489, 0.5, 0.2474], ["Sn", "1f", 0.5, 0.5, 0], ["Sn", "2q", 0, 0, 0.2496], ["Bi", "1h", 0.5, 0.5, 0.5]], "relaxed_in": "r²SCAN", "before_relaxation": {"source": "a guess, made by putting other elements into a structure that a learned potential had relaxed, and scaling its cell", "space_group": "Pmmm", "cell": {"a": 5.285, "b": 5.294, "c": 10.582}, "sites": [["Ta", "2m", 0, 0.2491, 0], ["Ta", "2n", 0, 0.2523, 0.5], ["Ta", "2s", 0.5, 0, 0.1264], ["Ta", "2s", 0.5, 0, 0.3777], ["Ta", "4x", 0.2512, 0.5, 0.2559], ["Sn", "1f", 0.5, 0.5, 0], ["Sn", "2q", 0, 0, 0.2496], ["Bi", "1h", 0.5, 0.5, 0.5]]}}, "notes_on_the_results": {"notes": ["No lower state came from starting with parallel or opposed spins."]}, "run_times": {"relaxation_and_ground_state": ["The learned potential PET-MAD, first guess at the structure, which DFT may not use (16 atoms): 10 s on 4 vCPUs (AMD EPYC).", "r²SCAN single point, 2 runs (16 atoms): 29 s (144 k-points, light settings) and 34 s (36 k-points, spin-polarised) on 4 vCPUs (Intel Xeon).", "r²SCAN single point, 13 runs (16 atoms): from 7 s to 34 s (both of those: 144 k-points, spin-polarised, light settings) on 16 vCPUs, summing to 3.8 min.", "r²SCAN relaxation (16 atoms, 144 k-points, 5 steps): 19 s on 16 vCPUs (Intel Xeon).", "r²SCAN single point with band energies (16 atoms, 144 k-points, bands at 162 k-points): 28 s on 16 vCPUs (Intel Xeon).", "r²SCAN single point with density of states (16 atoms, 64 k-points, 512-point k-mesh for the density of states): 9 s on 16 vCPUs (AMD EPYC).", "r²SCAN+SOC single point with density of states (16 atoms, 64 k-points, 512-point k-mesh for the density of states): 61 s on 16 vCPUs (Intel Xeon).", "Together these used 97 vCPU-minutes."]}}